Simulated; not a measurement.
{"formula": "Mn3VO8", "space_group": "Cmc2_1", "property": "phonon spectrum", "method": {"name": "harmonic phonons by finite displacements in r²SCAN+U", "program": "The DFT code for the forces and phonopy 4.13 for the dynamical matrices, with our own scripts for the force constants, their interpolation and the sums", "known_error": "In our tests of r²SCAN on magnetic insulators, mostly with a U, the highest optical frequency at Γ, without any longitudinal shift, was typically 1% from the measured one and at worst 35% (17 crystals), and the entropy, which lacks the spins' part, up to 22% too low (4). Those tests had phonopy's usual interpolation, and not this one, which hasn't been tested against measurement. It's least sure for the softest sound waves, which it can make too stiff or too soft, and so for the displacements, above all in layers, chains or molecules."}, "notes": ["The force constants are from frozen waves at 6 distinct wavevectors, on a superlattice that is at least 11 Å across.", "The LO–TO splitting is from Born charges and ε∞ found by perturbation theory with PBEsol+U, on the crystal as relaxed in PBEsol+U, with a U of 3.9 eV on Mn and 2.4 eV on V, so the longitudinal modes and the highest frequency are less sure than the rest.", "The optical frequencies at Γ are without the shift of the longitudinal modes.", "The sums over the modes are given whether or not the crystal survives to each temperature, and leave out anharmonicity, thermal expansion and the spins' part.", "An instability between the calculated wavevectors could be missed, as could a weak one to a uniform strain.", "The Debye temperature is that of a Debye spectrum with the same mean frequency, and can lie far from the usual one, which rests on the sound waves.", "Wavevectors q are in the reciprocal axes of the conventional cell. After ≡ comes the shortest equivalent one.", "The remaining notes are on the crystal's structure and ground state.", "In our tests on oxides, the gap in r²SCAN with a U missed measured ones by 0.5 eV on average, and was about as often too wide as too narrow.", "r²SCAN+U can choose the wrong magnetic order, or give one to a crystal that really has none.", "With a U, an order of the d orbitals can distort a crystal far more than it really does."], "caution": "Some of these results are doubtful; see the notes after them.", "structure": {"cell": {"a": 5.672, "b": 9.836, "c": 8.81}, "sites": [["Mn", "4a", 0, 0.1667, 0], ["Mn", "8b", 0.2478, 0.4148, 0.0019], ["V", "4a", 0, 0.3347, 0.7199], ["O", "4a", 0, 0.0015, 0.3967], ["O", "4a", 0, 0.169, 0.6137], ["O", "4a", 0, 0.3316, 0.1114], ["O", "4a", 0, 0.4789, 0.8781], ["O", "8b", 0.2192, 0.26, 0.8765], ["O", "8b", 0.2481, 0.4169, 0.6141]], "relaxed_in": "r²SCAN+U (U = 1.7 eV on Mn and 1 eV on V)", "starting_structure": "a calculated one from the Materials Project"}, "values": {"has_imaginary_modes": false, "highest_frequency_cm-1": 729, "optical_frequencies_at_gamma_cm-1": [97, 110, 177, 193, 194, 196, 208, 225, 225, 240, 241, 272, 273, 278, 288, 292, 313, 319, 330, 372, 373, 377, 384, 385, 392, 410, 416, 418, 431, 441, 448, 453, 465, 467, 472, 472, 477, 481, 486, 492, 493, 499, 504, 507, 508, 510, 515, 516, 523, 528, 530, 533, 540, 548, 549, 588, 590, 604, 612, 614, 617, 621, 622, 629, 639, 648, 648, 673, 712], "highest_longitudinal_frequency_at_gamma_cm-1": 729, "frequencies_at_zone_boundary_cm-1": {"q = (0, 0, 1/2)": [63, 63, 72, 72, 126, 126, 190, 190, 207, 207, 224, 224, 251, 251, 260, 260, 273, 273, 310, 310, 353, 353, 380, 380, 382, 382, 391, 391, 416, 416, 422, 422, 439, 439, 455, 455, 472, 472, 478, 478, 483, 483, 496, 496, 507, 507, 508, 508, 522, 522, 526, 526, 526, 526, 546, 546, 569, 569, 595, 595, 607, 607, 615, 615, 623, 623, 643, 643, 650, 650, 707, 707], "q = (1/2, 1/2, 0)": [111, 133, 138, 143, 148, 156, 180, 194, 208, 226, 232, 238, 256, 262, 276, 289, 291, 294, 295, 307, 308, 317, 333, 339, 344, 369, 381, 399, 403, 425, 432, 440, 444, 444, 452, 458, 463, 467, 480, 481, 484, 489, 494, 494, 498, 504, 515, 517, 526, 529, 534, 536, 546, 553, 564, 570, 574, 579, 582, 585, 591, 593, 617, 619, 625, 626, 638, 656, 659, 668, 684, 709], "q = (1/2, 1/2, 1/2)": [113, 113, 137, 137, 167, 167, 182, 182, 227, 227, 230, 230, 256, 256, 282, 282, 295, 295, 306, 306, 309, 309, 331, 331, 359, 359, 389, 389, 413, 413, 439, 439, 446, 446, 458, 458, 464, 464, 475, 475, 485, 485, 495, 495, 503, 503, 515, 515, 528, 528, 537, 537, 549, 549, 569, 569, 572, 572, 585, 585, 589, 589, 619, 619, 625, 625, 650, 650, 667, 667, 692, 692], "q = (1, 0, 1/2) ≡ (0, 1, 1/2)": [114, 114, 132, 132, 160, 160, 186, 186, 224, 224, 235, 235, 254, 254, 272, 272, 283, 283, 309, 309, 330, 330, 330, 330, 339, 339, 391, 391, 404, 404, 442, 442, 443, 443, 462, 462, 469, 469, 478, 478, 481, 481, 493, 493, 503, 503, 512, 512, 521, 521, 535, 535, 542, 542, 566, 566, 572, 572, 590, 590, 597, 597, 614, 614, 628, 628, 655, 655, 670, 670, 693, 693], "q = (1, 0, 0) ≡ (0, 1, 0)": [115, 130, 130, 149, 152, 162, 163, 196, 208, 223, 226, 241, 256, 262, 265, 272, 286, 289, 294, 317, 318, 325, 329, 341, 348, 356, 385, 392, 406, 408, 426, 433, 439, 454, 456, 462, 468, 472, 479, 480, 481, 486, 493, 494, 498, 505, 507, 520, 521, 528, 529, 535, 536, 543, 566, 566, 568, 581, 589, 593, 595, 602, 611, 616, 624, 630, 648, 652, 661, 673, 690, 710]}, "dispersion_cm-1": {"(ζ, 0, 0)": {"ζ = 0": [0, 0, 0, 97, 110, 177, 193, 194, 197, 208, 225, 225, 240, 241, 273, 275, 288, 292, 300, 313, 319, 330, 372, 373, 377, 383, 385, 392, 410, 418, 419, 431, 441, 452, 453, 467, 469, 472, 477, 481, 486, 492, 493, 495, 504, 506, 507, 508, 515, 516, 523, 527, 530, 533, 540, 548, 549, 588, 590, 604, 604, 612, 614, 621, 622, 629, 639, 648, 648, 666, 673, 712], "ζ = 1/2*": [112, 112, 138, 160, 171, 174, 182, 198, 204, 214, 229, 233, 236, 263, 268, 279, 289, 291, 302, 306, 320, 325, 335, 342, 357, 369, 392, 392, 419, 419, 431, 432, 435, 448, 453, 457, 467, 472, 477, 480, 484, 489, 495, 496, 498, 504, 517, 518, 523, 524, 530, 533, 548, 556, 567, 567, 569, 576, 579, 587, 602, 607, 618, 620, 622, 624, 638, 647, 659, 671, 682, 696], "ζ = 1": [115, 130, 130, 149, 152, 162, 163, 196, 208, 223, 226, 241, 256, 262, 265, 272, 286, 289, 294, 317, 318, 325, 329, 341, 348, 356, 385, 392, 406, 408, 426, 433, 439, 454, 456, 462, 468, 472, 479, 480, 481, 486, 493, 494, 498, 505, 507, 520, 521, 528, 529, 535, 536, 543, 566, 566, 568, 581, 589, 593, 595, 602, 611, 616, 624, 630, 648, 652, 661, 673, 690, 710]}, "(0, ζ, 0)": {"ζ = 0": [0, 0, 0, 97, 110, 177, 193, 194, 196, 208, 225, 226, 240, 241, 272, 273, 278, 288, 292, 313, 320, 331, 372, 374, 377, 384, 385, 392, 416, 418, 431, 438, 441, 448, 453, 465, 467, 472, 477, 480, 486, 492, 493, 494, 499, 504, 507, 510, 514, 516, 522, 527, 530, 533, 539, 548, 549, 576, 588, 590, 611, 614, 617, 620, 622, 629, 634, 645, 648, 673, 675, 729], "ζ = 1/2*": [67, 75, 118, 132, 144, 171, 186, 195, 203, 212, 214, 228, 240, 247, 253, 282, 283, 292, 294, 311, 321, 347, 348, 358, 367, 370, 389, 399, 402, 417, 429, 436, 445, 447, 455, 455, 470, 470, 480, 481, 486, 489, 491, 497, 498, 506, 506, 517, 518, 524, 527, 529, 538, 540, 544, 548, 560, 576, 580, 587, 608, 611, 614, 619, 625, 630, 640, 655, 655, 671, 684, 719], "ζ = 1": [115, 130, 130, 149, 152, 162, 163, 196, 208, 223, 226, 241, 256, 262, 265, 272, 286, 289, 294, 317, 318, 325, 329, 341, 348, 356, 385, 392, 406, 408, 426, 433, 439, 454, 456, 462, 468, 472, 479, 480, 481, 486, 493, 494, 498, 505, 507, 520, 521, 528, 529, 535, 536, 543, 566, 566, 568, 581, 589, 593, 595, 602, 611, 616, 624, 630, 648, 652, 661, 673, 690, 710]}, "(0, 0, ζ)": {"ζ = 0": [0, 0, 0, 97, 111, 177, 193, 194, 196, 210, 225, 225, 240, 241, 272, 273, 278, 288, 300, 319, 330, 360, 372, 373, 377, 383, 389, 397, 410, 416, 418, 431, 441, 448, 453, 465, 467, 472, 472, 477, 481, 486, 493, 499, 504, 507, 508, 510, 515, 516, 523, 527, 530, 533, 540, 548, 549, 584, 588, 595, 604, 612, 614, 617, 621, 623, 639, 642, 648, 648, 682, 712], "ζ = 1/4*": [33, 37, 65, 87, 100, 174, 182, 194, 196, 217, 221, 226, 244, 245, 261, 272, 278, 279, 302, 317, 339, 359, 376, 376, 379, 386, 387, 396, 413, 416, 417, 433, 434, 446, 454, 459, 469, 473, 477, 478, 480, 485, 494, 498, 505, 507, 508, 510, 517, 520, 524, 526, 529, 531, 542, 548, 554, 583, 588, 599, 601, 611, 614, 616, 622, 623, 640, 643, 648, 649, 691, 713], "ζ = 1/2": [63, 63, 72, 72, 126, 126, 190, 190, 207, 207, 224, 224, 251, 251, 260, 260, 273, 273, 310, 310, 353, 353, 380, 380, 382, 382, 391, 391, 416, 416, 422, 422, 439, 439, 455, 455, 472, 472, 478, 478, 483, 483, 496, 496, 507, 507, 508, 508, 522, 522, 526, 526, 526, 526, 546, 546, 569, 569, 595, 595, 607, 607, 615, 615, 623, 623, 643, 643, 650, 650, 707, 707]}}, "density_of_states": {"bin_width_cm-1": 40, "percent_of_modes": [0, 1, 3, 3, 5, 6, 5, 6, 6, 5, 6, 10, 12, 9, 8, 8, 5, 3, 0]}, "mean_frequency_cm-1": 428, "mean_frequency_by_element_cm-1": {"Mn": 333, "V": 295, "O": 480}, "debye_temperature_of_the_mean_frequency_K": 821, "widest_gap_cm-1": 0, "zero_point_energy_meV_per_atom": 79.6, "vibrational_free_energy_meV_per_atom": {"50 K": 80, "100 K": 79, "200 K": 74, "298 K": 63, "600 K": -3, "1000 K": -146}, "vibrational_entropy_J_per_K_mol_atoms": {"50 K": 0.4, "100 K": 2.0, "200 K": 7.6, "298 K": 13.6, "600 K": 27.9, "1000 K": 39.9}, "isochoric_heat_capacity_J_per_K_mol_atoms": {"50 K": 1.0, "100 K": 4.4, "200 K": 12.4, "298 K": 17.4, "600 K": 22.6, "1000 K": 24.1}, "isochoric_specific_heat_at_298_K_J_per_g_K": 0.608, "mean_on_site_force_constant_N_per_m": {"Mn": 444, "V": 312, "O": 235}, "rms_displacement_along_one_axis_at_298_K_Å": {"Mn": 0.057, "V": 0.062, "O": 0.068}, "rms_displacement_along_one_axis_at_0_K_Å": {"Mn": 0.035, "V": 0.038, "O": 0.051}, "rms_displacement_by_axis_at_298_K_Å": {"Mn": {"a": 0.054, "b": 0.054, "c": 0.063}, "V": {"a": 0.067, "b": 0.061, "c": 0.057}, "O": {"a": 0.066, "b": 0.066, "c": 0.071}}}, "ground_state": {"method": "r²SCAN+U", "program": "dft", "energy_above_hull_meV_per_atom": 75, "magnetic_order": "antiferromagnetic"}, "notes_on_the_results": {"notes": ["For the interpolation, each force constant, apart from the dipoles' part, which is summed by Ewald's method, is shared among its pair's periodic images, with weights that fall as the seventh power of their distance, and the shares are then adjusted to meet Born and Huang's conditions of rotational invariance and zero stress. That leaves the modes at the superlattice's own wavevectors as they were calculated.", "The zone's boundary is listed only where a wave doubles the cell. The softest mode there has 50% of its kinetic energy on Mn, 32% on O and 18% on V, and moves the atoms mostly along a.", "The spectrum has no gap wider than 6 cm⁻¹.", "The forces are those of its calculated antiferromagnetic order at 0 K.", "Its d or f orbitals are ordered, and how its modes split depends on which of their states the search found.", "The dispersion's lines are in the reciprocal axes of the conventional cell, and run from Γ up to the wave that doubles the primitive cell. A point with * is interpolated, which is least sure for the lowest branches, and can make a real mode imaginary, or an imaginary one real. At ζ = 0 the longitudinal modes have their shift for that direction.", "The remaining notes are on the crystal's structure and ground state.", "The crystal's structure is within 0.1 Å of space group P6_3mc.", "The crystal's relaxation began in space group P6_3mc with 24 atoms in the primitive cell, and didn't keep that symmetry.", "Learned potentials relaxed some other structures of this formula and put them higher, and DFT didn't calculate them, so one may still be lower."]}, "run_times": {"this_property": ["r²SCAN+U single point, 178 runs (spin-polarised): from 46 s (48 atoms, 128 k-points) to 22 min (96 atoms, 4×4×4 k-mesh) on 16 vCPUs, summing to 21 h.", "PBEsol+U single point, 2 runs (48 atoms, 24 k-points, spin-polarised): 46 to 50 s each on 4 vCPUs (Intel Xeon).", "PBEsol+U single point, 2 runs (48 atoms, spin-polarised): 25 s (96 k-points) and 68 s (90 k-points) on 16 vCPUs (Intel Xeon).", "PBEsol+U search for the lowest filling of the orbitals (48 atoms, 8 k-points, spin-polarised, light settings): 1.9 min on 16 vCPUs (Intel Xeon).", "PBEsol+U relaxation (48 atoms, 54 k-points, spin-polarised, 6 steps): 55 s on 16 vCPUs (Intel Xeon).", "PBEsol+U single point with band energies, 2 runs (48 atoms, 90 k-points, spin-polarised): 81 s (bands at 23 k-points) and 1.9 min (bands at 69 k-points) on 16 vCPUs (Intel Xeon).", "PBEsol+U DFPT permittivity and Born charges with their ground state (48 atoms, 90 k-points, further k-points of its own for the field's response, spin-polarised): 5.4 min on 16 vCPUs (Intel Xeon).", "phonopy, phonon spectrum and thermal properties from given force constants (24 atoms): 8 s on 4 vCPUs (AMD EPYC).", "phonopy, phonon spectrum and thermal properties from given force constants (24 atoms): 89 s on 1 vCPU (Intel Xeon).", "phonopy, phonon density of states from given force constants (24 atoms): 31 s on 1 vCPU (Intel Xeon).", "phonopy, phonon dispersion from given force constants (24 atoms): 1 s on 1 vCPU (Intel Xeon).", "Together these used 342 vCPU-hours."]}}